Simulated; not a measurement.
{"formula": "RbLiPuCl6", "space_group": "P-31c", "property": "band gap", "method": {"name": "HSE06, without phonons or spin–orbit coupling", "program": "dft", "known_error": "We have no test on such magnets, and in our tests on four magnetic dioxides of actinides HSE06 missed the measured gap by 0.3 eV on average."}, "notes": ["Spin–orbit coupling, which is left out, splits a partly filled f shell, and may change this gap markedly.", "The remaining notes are on the crystal's structure and ground state.", "A partly filled 5f shell has several states in r²SCAN, and a calculation can end in one that is up to 0.1 eV per atom above the lowest, with another gap and another ranking of the magnetic orders.", "r²SCAN puts the filled 5f levels of plutonium too high and the empty ones too low, so the real gap may be much wider than r²SCAN's, as it was by 1.5 to 2 eV in our tests of three dioxides.", "r²SCAN+rVV10 can choose the wrong magnetic order, or give one to a crystal that really has none."], "caution": "The crystal's structure or ground state is in some doubt; see the notes after the results.", "structure": {"cell": {"a": 6.701, "c": 14.197}, "sites": [["Rb", "2b", 0, 0, 0], ["Li", "2c", "1/3", "2/3", 0.25], ["Pu", "2d", "2/3", "1/3", 0.25], ["Cl", "12i", -0.0047, 0.3664, 0.6466]], "relaxed_in": "r²SCAN+rVV10", "starting_structure": "a calculated one from the Alexandria database"}, "values": {"band_gap_eV": 2.91, "gap_type": "direct", "valence_top_at": "M", "conduction_bottom_at": "M", "least_direct_gap_eV": 2.91, "band_gap_with_spin_orbit_eV": null}, "ground_state": {"method": "r²SCAN+rVV10", "program": "dft", "energy_above_hull_meV_per_atom": 27, "band_gap_eV": 1.3, "band_gap_with_spin_orbit_eV": 1.09, "magnetic_order": "ferromagnetic", "kind_of_order_is_decided_in_this_method": false}, "notes_on_the_results": {"notes": ["Both edges belong to the majority spin.", "HSE06 with spin–orbit coupling isn't set up here for magnets. The change that the coupling makes in r²SCAN+rVV10 would leave a gap of 2.70 eV, but what it does to this partly filled shell there needn't hold in HSE06.", "The remaining notes are on the crystal's structure and ground state.", "The ground state's moments on plutonium are the spins alone, without the orbital moments that spin–orbit coupling brings. The real moments on plutonium, and their order, may be quite different, or they may vanish.", "The magnetic order is undecided, since the lowest states are too close to rank with confidence.", "A distortion to a lower symmetry strains the crystal by up to 1.3% and shifts atoms by up to 0.06 Å, which is averaged out in the structure that is given.", "A run with spin–orbit coupling can settle in several states, so it was started both afresh and from the saved density of a run without the coupling. The two ended 2 meV per Pu atom apart, which is too close to rank. The values with the coupling are those of the start from the density, and the fresh start had a gap of 1.33 eV. These starts can't rule out a still lower state. Each run that read the density was on the DFT code, and its time includes a repeat of the run that saved it."]}, "run_times": {"this_property": ["HSE06 single point with band energies, 2 runs (18 atoms, 24 k-points, bands at 5 k-points, spin-polarised): 14 to 16 min each on 32 vCPUs (Intel Xeon).", "PBEsol+U single point, 2 runs (18 atoms, 9 k-points, spin-polarised): 18 to 25 s each on 4 vCPUs (Intel Xeon).", "PBEsol+U search for the lowest filling of the orbitals (18 atoms, 9 k-points, spin-polarised, light settings): 79 s on 4 vCPUs (Intel Xeon).", "Together these used 16 vCPU-hours."]}}